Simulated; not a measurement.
{"formula": "SrAu2GaSn", "space_group": "P4/nmm", "property": "orbital make-up of the electronic states", "method": {"name": "r²SCAN, with Löwdin's projections of the states", "program": "our DFT code", "known_error": "In our tests on 61 crystals, our DFT code and VASP agreed within 0.05 eV on a centre and 1 point on a share nine times in ten, but another choice of orbitals often changes a share by 10 to 60% of itself, and typically moves a centre by 0.1 eV, or by 0.3 for an early metal's d and 0.7 for a metal's p."}, "notes": ["Our DFT code projects the states on free atoms' orbitals, made orthogonal by Löwdin's method, and our own script averages over energy, so counts and shares are approximate.", "A shell's centre is the mean energy of the middle 80% of its filled states, over all its element's atoms, and its marks are the means around their 10% and 90% points. Its count includes its share of the bonds, so a formally empty shell has one too.", "Energies are from the Fermi level, and states are counted down to −12 eV, or −17 for Ga 4s, Ga 4p, Sn 5s and Sn 5p. A shell may have gaps between its marks, so its centre is a mean and needn't be a level. Weight in a distant band can pull a mark far out, and the centre too.", "Densities of states are of both spins, and are converged to about 5%, except beside narrow peaks and in dips. Those at the Fermi level are averaged over about 0.1 eV, so beside a steep edge they take in its tail.", "The rest of the states lies in shells that aren't named, such as most elements' outer s, or in no orbital, as between the atoms. Most metals' empty p shells aren't projected on, so their neighbours' counts and shares take in part of that weight.", "The empty d shell of Sr is projected on for the shares, and not for the counts.", "The d shell of Sr is wide enough to take in part of the neighbours' states, so its weight at the Fermi level can be too high.", "These states are calculated without spin–orbit coupling, which would split Au 5d and Sn 5p."], "structure": {"origin_choice": 2, "cell": {"a": 4.631, "c": 10.816}, "sites": [["Sr", "2c", 0.25, 0.25, 0.2364], ["Au", "2a", 0.75, 0.25, 0], ["Au", "2c", 0.25, 0.25, 0.6547], ["Ga", "2c", 0.25, 0.25, 0.8878], ["Sn", "2b", 0.75, 0.25, 0.5]], "relaxed_in": "r²SCAN", "starting_structure": "a calculated one from the Open Quantum Materials Database"}, "values": {"filled_shells": {"Au 5d": {"electrons_per_atom": 9.6, "centre_eV": -5.05, "lower_mark_eV": -6.1, "upper_mark_eV": -3.8}, "Ga 4s": {"electrons_per_atom": 1.5, "centre_eV": -6.61, "lower_mark_eV": -8.9, "upper_mark_eV": -1.6}, "Ga 4p": {"electrons_per_atom": 2.6, "centre_eV": -3.06, "lower_mark_eV": -6.2, "upper_mark_eV": -0.3}, "Sn 5s": {"electrons_per_atom": 1.6, "centre_eV": -7.26, "lower_mark_eV": -10.1, "upper_mark_eV": -2.1}, "Sn 5p": {"electrons_per_atom": 3.0, "centre_eV": -3.17, "lower_mark_eV": -7.2, "upper_mark_eV": -0.6}}, "states_at_the_fermi_level_per_eV_per_atom": 0.42, "mean_states_per_eV_per_atom_in_ranges_from_the_fermi_level": {"−1.5 to 0 eV": 0.38, "−0.3 to 0 eV": 0.44, "0 to 0.3 eV": 0.43, "0 to 1.5 eV": 0.36}, "shares_at_the_fermi_level_percent": {"Ga 4p": 30, "Sr 4d": 21, "Sn 5p": 19, "Au 5d": 10, "Sn 5s": 5, "Ga 4s": 3, "the rest": 12}, "states_at_the_fermi_level_per_eV_per_atom_of_its_element": {"Sr 4d": 0.44, "Au 5d": 0.1, "Ga 4s": 0.061, "Ga 4p": 0.62, "Sn 5s": 0.11, "Sn 5p": 0.4}}, "ground_state": {"method": "r²SCAN", "program": "our DFT code", "energy_above_hull_meV_per_atom": 0, "magnetic_order": "none"}, "notes_on_the_results": {"notes": ["Within 1.5 eV of the Fermi level the density of states, per eV and atom and averaged over about 0.1 eV, is highest (0.44) at −0.15 eV. Within 1.5 eV of the Fermi level it is lowest (0.27) at +1.25 eV."]}, "run_times": {"this_property": ["Our DFT code, r²SCAN single point with density of states, 2 runs (10 atoms, 256 k-points, 1,176-point k-mesh for the density of states): 22 to 23 s each on 16 vCPUs (AMD EPYC).", "Of these, the runs added for the analysis of the shells (methods run: r²SCAN) used 5.9 vCPU-minutes.", "Of these, the runs added for the analysis of the Fermi level (methods run: r²SCAN) used 6.1 vCPU-minutes.", "A calculation may also rest on runs that weren't added for it."]}}